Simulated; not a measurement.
{"material": "amorphous W₆₂Si₃₈", "nominal_atomic_percent": {"Si": 38.0, "W": 62.0}, "how_its_cells_were_made": "The learned potential PET-MAD-S 1.6 cooled 6 melts of about 100 atoms (starting temperature 2800 to 3200 K) at 31 to 35 K/ps, with its pressure corrected to DFT's, to 45% of their starting temperature, and then to 300 K in a few ps. VASP, in r²SCAN at one k-point, without spin, then relaxed each glass's atoms and volume at 0 K. So fast a quench leaves more disorder than a real glass has, and the composition may really crystallise or unmix.", "cells": 5, "density": {"method": "The volume that VASP's r²SCAN gave after the learned potential's quench.", "known_error": "Against 31 measured amorphous metals it was 3% high on average, and its root-mean-square error in a change was 9%.", "g_per_cm3": 13.8}, "resistivity": {"method": "Calculated by the Kubo–Greenwood formula, in r²SCAN without spin, by our plane-wave PAW DFT code, at 500 eV on a shifted 3×3×3 mesh. The formula's delta function is broadened to a half-width of 0.1 eV at 1/e of its height. The cells' conductivities are averaged over the axes and then over the cells. The structure is VASP's relaxed one, with no thermal motion, so the temperature enters only by the Fermi function. Spin–orbit coupling, localisation beyond the cell, and a real sample's impurities, voids and surfaces are left out.", "known_error": "It narrowly missed our bar on 93 measured amorphous metals with under 40% of Mn, Fe and Co. It was about 10% low on average, and the root-mean-square error of the logarithm was 26% (32% among films), against 53% for one constant. By a split made afterwards, the 71 that are based on transition metals give 21% against 28%, with 83% of clearly different pairs in the right order, where our bar is 85%. All ten that measure over 300 µΩ cm came out at 0.4 to 0.7 of that. Only one of the 93 held nitrogen, and none was a boride or phosphide of an early transition metal.", "numerical_tests": "In tests on other cells, a 4×4×4 mesh moved seven resistivities by −2 to +7%. In PBEsol, 200 atoms moved three glasses' by about 1%, and raised a better conductor's by 19%. Our own sum on VASP's matrix elements agreed within 3% in three cells, in r²SCAN and PBEsol.", "cautions": ["Some of these results are doubtful; see the notes after them."], "at_300_k_microohm_cm": 195.0, "its_standard_error_over_the_cells": 10.0, "by_cell_microohm_cm": {"1": 172.0, "2": 204.0, "3": 176.0, "4": 219.0, "5": 217.0}, "at_other_broadenings_microohm_cm": {"0.05 eV": 215.0, "0.2 eV": 182.0, "0.4 eV": 171.0}, "notes_on_the_results": {"cautions": ["In cells 4 and 5, the program found no broadening at which the conductivity is level at 300 K.", "Among the checked alloys that were calculated at 100 to 200 µΩ cm, one constant did as well as this method (22%), so a small difference from another such alloy may not be real."]}}, "thermal_conductivity": {"method": "The electrons' part is from the same Kubo–Greenwood sums, in r²SCAN without spin, by our plane-wave PAW DFT code. The vibrations' part is by the harmonic theory of Allen and Feldman, in r²SCAN without spin, by our plane-wave PAW DFT code. That relaxed the atoms of cells 1 and 2 again, and found the force constants by perturbation theory, at 500 eV and Γ with the levels smeared by 0.2 eV. They were interpolated to 4×4×4 wavevectors, and the theory's delta function was given a standard deviation of 0.53 to 0.54 meV. The structure is frozen at every temperature. Anharmonicity and the long free paths of sound waves are left out.", "known_error": "It failed our check on 17 totals from laboratories, with a root-mean-square error of the logarithm of 44%, against 42% for a guess from one resistivity for all. Without one paper's three Fe–Sn films, whose values are indirect, those are 27 and 39%. By a split made afterwards, the seven non-magnetic ones, all bulk glasses of Zr or Pd, give 9 and 15%, but are too few to judge by. The electrons' part has the resistivity's error. In five non-magnetic glasses the vibrations' part was 0.4 to 0.8 of what the measured total leaves after the Wiedemann–Franz law. Only room temperature was compared.", "total_at_300_k_w_per_m_k": 4.34, "electrons_part_at_300_k_w_per_m_k": 3.86, "their_lorenz_number_v2_per_k2": 2.51e-08, "vibrations_part_at_300_k_w_per_m_k": 0.49, "total_by_temperature_w_per_m_k": {"100 K": 1.64, "150 K": 2.33, "200 K": 3.0, "250 K": 3.67, "300 K": 4.34, "400 K": 5.7, "500 K": 7.07, "600 K": 8.45}}, "thermopower": {"method": "The same Kubo–Greenwood sums, in r²SCAN without spin, by our plane-wave PAW DFT code.", "known_error": "It isn't converged in the mesh or the broadening, and halving or doubling that flipped its sign in about a third of 270 alloys. In three papers' nine glasses, eight of them based on Ca or Ga, its sign was right, and its root-mean-square error was 4 µV/K, against 6 for guessing zero. It didn't follow their changes with composition.", "at_300_k_microvolt_per_k": 2.7, "its_standard_error_over_the_cells": 1.0, "at_other_broadenings_microvolt_per_k": {"0.05 eV": 3.3, "0.2 eV": 0.0}}, "density_of_states": {"method": "Our sums over the same levels, in r²SCAN without spin, by our plane-wave PAW DFT code, each broadened by exp(−x²/s²) with s = 0.15 eV, and counting both spins.", "known_error": "It wasn't checked against measurements. A measured Sommerfeld coefficient is larger than the bare one, by the electrons' coupling to vibrations and spins.", "at_the_fermi_level_per_ev_and_atom": 0.49, "bare_sommerfeld_coefficient_mj_per_k2_and_mole_of_atoms": 1.1, "by_depth_below_the_fermi_level_per_ev_and_atom": {"0.5 eV": 0.53, "1 eV": 0.59, "1.5 eV": 0.67, "2 eV": 0.75, "2.5 eV": 0.84, "3 eV": 0.88, "3.5 eV": 0.83, "4 eV": 0.75, "4.5 eV": 0.64, "5 eV": 0.55, "5.5 eV": 0.47, "6 eV": 0.4, "6.5 eV": 0.35, "7 eV": 0.3, "7.5 eV": 0.18, "8 eV": 0.09}}, "thermodynamics": {"method": "Our harmonic sums over the modes of cells 1 and 2, in r²SCAN without spin, by our plane-wave PAW DFT code, at constant volume and with no part for electrons or spins.", "known_error": "They weren't checked against measurements. They leave out anharmonicity, expansion, the glass transition and the configurational entropy.", "heat_capacity_j_per_g_k": {"100 K": 0.111, "150 K": 0.143, "200 K": 0.162, "250 K": 0.174, "300 K": 0.181, "400 K": 0.189, "500 K": 0.192, "600 K": 0.195}, "vibrational_entropy_at_300_k_j_per_k_and_mole_of_atoms": 30.9, "zero_point_energy_mev_per_atom": 38.6}, "notes_on_the_results": {"remarks": ["One melt gave no relaxation. The relaxation stalled."]}, "run_times": ["r²SCAN ground state and Kubo–Greenwood sums in our DFT code, 5 runs (100 atoms): 135 to 204 s each on 16 vCPUs (AMD EPYC).", "r²SCAN relaxation, perturbation theory and Allen–Feldman sums in our DFT code, 2 runs (100 atoms): 559 to 592 s each on 16 vCPUs (AMD EPYC)."]}